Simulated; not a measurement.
{"formula": "C4H7ClN2Na2O4S", "space_group": "Imma", "property": "lattice thermal conductivity", "of": {"temperature_K": 600}, "method": {"name": "the phonons' Boltzmann equation with three-phonon, four-phonon and isotope scattering, and wave-like tunnelling between branches, on forces from r²SCAN+rVV10", "program": "The DFT code, phono3py 4.13 and FourPhonon 1.3, with our own scripts for the force constants", "known_error": "In our tests near 300 K, some in PBEsol, crystals that were too anharmonic for this method or had imaginary modes came out at 0.3 to 4 times the measured value."}, "notes": ["Wavevectors q are in the reciprocal axes of the conventional cell.", "The remaining notes are on the crystal's structure and ground state.", "The gap in r²SCAN+rVV10 is typically 20 to 30% too narrow, by our tests."], "caution": "Some of these results are doubtful; see the notes after them.", "structure": {"cell": {"a": 6.419, "b": 16.696, "c": 8.745}, "sites": [["Na", "8g", 0.25, 0.0061, 0.25], ["C", "4e", 0, 0.25, 0.0371], ["C", "4e", 0, 0.25, 0.3585], ["C", "8h", 0, 0.1773, 0.279], ["O", "8h", 0, 0.0812, 0.6475], ["O", "8h", 0, 0.1078, 0.3363], ["N", "8h", 0, 0.1816, 0.1198], ["H", "4e", 0, 0.25, 0.4821], ["H", "8h", 0, 0.0964, 0.539], ["H", "8h", 0, 0.1307, 0.7064], ["H", "8h", 0, 0.1284, 0.0616], ["S", "4e", 0, 0.25, 0.8459], ["Cl", "4a", 0, 0, 0]], "relaxed_in": "r²SCAN+rVV10", "starting_structure": "a measured one from the Crystallography Open Database"}, "values": {"conductivity_W_per_m_K": null}, "ground_state": {"method": "r²SCAN+rVV10", "program": "dft", "energy_above_hull_meV_per_atom": 73, "magnetic_order": "none"}, "notes_on_the_results": {"notes": ["The conductivity isn't settled, since the calculation gives its phonons a mean width of 30.0% of their frequencies, counting none as over 100%, which is too wide for the method, whose limit is 8%. That width may be the method's error, since the crystal has stiff bonds, with phonons up to 3579 cm⁻¹, and where such bonds swing, as in a molecular ion, this method can overstate four-phonon scattering. Without four-phonon scattering, whose calculated rates are unsure once they are so high, the mean width would be 6.4%. The fitted force constants give no imaginary phonon.", "The solution itself came to 1.28 W/(m K), as a mean over directions. That and the figures below may be far off, and count as no values. In our tests, crystals that were too anharmonic mostly came out at 0.4 to 0.9 times their measured conductivities, but CuI at 4 times. The force constants were fitted to the forces in 36 randomly displaced supercells, with Born charges found by perturbation theory with r²SCAN.", "By direction, the solution came to 0.40 W/(m K) along a, 1.56 along b and 1.88 along c.", "The heat capacity is 2.64 MJ/(m³ K). In displacements as large as classical thermal motion's, the cubic forces are 21% of the harmonic ones. The strongest bonds set that figure, which says little of a loosely held atom. Over all the modes, most of which carry little heat, the phonons' widths are on average 30.0% of their frequencies, and would be 6.4% without four-phonon scattering. Four-phonon collisions make 43% of the scattering of those that carry the heat.", "Half of the heat is carried by phonons below 51 cm⁻¹, and nine tenths below 193, in a spectrum that reaches 3579 and whose widest gap runs from 1699 to 3201. Half is carried by free paths of over 1.5 nm, in modes that hold 0.87% of the heat capacity. Half is carried by phonons that are faster than 2.4 km/s, and half by those that live longer than 0.53 ps. These medians follow whichever modes still carry the heat, so more scattering can raise them. Those figures are of the mean over directions. In the worst one, half of the heat is carried by modes that hold 0.92% of the heat capacity, and the carriers' velocities have a median component that way of 1.5 km/s, and their lifetimes a median of 0.49 ps. In the best, those are 0.72%, 1.6 km/s and 0.43 ps.", "By frequency, in steps of 50 cm⁻¹ from zero, the shares of the heat are 47, 31, 9, 5, 2 and 2%, with 4% above 300. By branch, counted from the lowest at each wavevector, the first 6 carry 7, 14, 30, 9, 2 and 4%, and the other 120 together 34%.", "These are the 8 modes with the largest shares of the heat on this mesh of 90 wavevectors, each with its number of equivalent wavevectors, its frequency, speed and lifetime, and their joint share: branch 3 at q = (0, 1/3, 0), ×2, 20 cm⁻¹, 3.1 km/s, 12 ps, 12.4%; branch 3 at q = (0, 0, 1/3), ×2, 40 cm⁻¹, 2.8 km/s, 2.2 ps, 4.4%; branch 2 at q = (1/5, 1/3, 0), ×4, 30 cm⁻¹, 2.5 km/s, 1.4 ps, 2.9%; branch 1 at q = (1/5, 0, 0), ×2, 14 cm⁻¹, 1.5 km/s, 5.8 ps, 2.8%; branch 2 at q = (1/5, 2/3, 0), ×4, 47 cm⁻¹, 2.9 km/s, 1.2 ps, 2.6%; branch 4 at q = (1/5, 1/3, 0), ×4, 51 cm⁻¹, 3.9 km/s, 0.49 ps, 2.4%; branch 2 at q = (1/5, 0, 1/3), ×4, 41 cm⁻¹, 2.4 km/s, 1.1 ps, 2.2%; branch 3 at q = (0, 2/3, 0), ×2, 42 cm⁻¹, 3.2 km/s, 2.0 ps, 2.2%. The modes nearest Γ also stand for the longer waves that the mesh misses, so their shares, and those of the lowest frequencies, depend on the mesh. The four-phonon rates are sampled at random, so the lifetime and share of a mode that is scattered mostly that way can be far off.", "It would be 22% higher without four-phonon scattering, the same with one isotope of each element, and the same by relaxation times, which treat every collision as resisting the flow. Tunnelling between modes gives 85% of it, or 1.1 W/(m K), which is left out of the shares of the heat above. In grains of 100 nm, whose walls scatter every phonon, it is 1.27 W/(m K), or 99% as much. That includes 1.1 W/(m K) of tunnelling, which was calculated again with the walls' scattering added to the modes' widths. Of the heat in those grains, tunnelling aside, half is carried below 53 cm⁻¹ and nine tenths below 194, and the lowest three branches carry 49%. With tunnelling, the conductivity within such a grain is 0.39 W/(m K) along a, 1.54 along b and 1.87 along c. Tunnelling isn't calculated again for the mean values without four-phonon scattering and with one isotope of each element, but is held at 1.1 W/(m K).", "By the fitted force constants, the lowest optical mode at Γ is 19 cm⁻¹, moving the atoms mostly along a, with 78% of its kinetic energy on S; and the lowest mode of the waves that double the cell, at q = (0, 1/2, 1/2), is 15 cm⁻¹, moving the atoms mostly along a, with 90% of its kinetic energy on S. Under 40 cm⁻¹ the fit can be off by tens of cm⁻¹, and can hide a weak instability. A mode can be low because its atoms are heavy, so these shares needn't show which atom is held most loosely.", "At 600 K its phonons are strongly damped. Heat then also shifts their frequencies, which is left out, and can change the value by a third or more. The widths and the four-phonon share may be too high, and the conductivity too low, since the crystal has stiff bonds, with phonons up to 3579 cm⁻¹, and where such bonds swing, as in a molecular ion, this method can overstate four-phonon scattering. Hydrogen's zero-point motion is large, and its effect on the force constants is left out. In our test, r²SCAN gave LiH 1.5 times its measured conductivity, and NaH 3 times a pressed pellet's.", "In its harmonic spectrum, by frozen waves, a mode at Γ or on the zone's boundary is too soft, beside the calculation's noise, to be sure of its frequency or that it's real."]}, "run_times": {"this_property": ["Drawing of randomly displaced supercells: 4 s on 4 vCPUs (AMD EPYC).", "r²SCAN+rVV10 single point, 40 runs: from 7 s (126 atoms, 4 k-points) to 24 s (210 atoms, 4 k-points) on 16 vCPUs (AMD EPYC), summing to 10 min.", "r²SCAN DFPT permittivity and Born charges with their ground state (42 atoms, 24 k-points, further k-points of its own for the field's response): 20 s on 16 vCPUs (AMD EPYC).", "phono3py and FourPhonon, phonon Boltzmann transport with three-phonon scattering and randomly sampled four-phonon processes, after a fit of force constants to given forces (42 atoms, 90 three-phonon q-points): 9.5 min on 16 vCPUs (AMD EPYC).", "Together these used 5.3 vCPU-hours."]}}